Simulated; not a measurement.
{"formula": "SbAs", "space_group": "R3m", "property": "relaxed structure and ground state", "method": {"name": "LAK", "program": "VASP 6.6.1", "in_general": "The crystal is relaxed with density functional theory in VASP, a plane-wave PAW code, using LAK, a meta-GGA functional, with spin. DFT starts from a learned potential's guess (PET-MAD or PET-OMat) where that lies near the starting structure, and from the starting structure too where the guess goes far. A few collinear magnetic orders are tried wherever a moment survives, and the relaxation keeps the starting symmetry unless such an order lowers it. All this is at 0 K, for perfectly ordered crystals, without zero-point energy, spin–orbit coupling, a Hubbard U or long-range dispersion forces. VASP gives the energies, forces and stresses, and our own optimiser moves the atoms and the cell, with the stress corrected for the finite cutoff.", "caveats": ["SbAs is usually described with Sb and As sharing the one site of arsenic's structure. This is an ordered model of it, in R3m."]}, "structure": {"cell": {"a": 3.965, "c": 15.089}, "sites": [["Sb", "3a", 0, 0, 0.232], ["As", "3a", 0, 0, 0.8014]], "relaxed_in": "LAK", "starting_structure": "a guess, made by ordering Sb and As on the sites of arsenic's structure, in the cell of an entry of the Crystallography Open Database", "before_relaxation": {"space_group": "R3m", "cell": {"a": 4.025, "c": 10.837}, "sites": [["Sb", "3a", 0, 0, 0.232], ["As", "3a", 0, 0, 0.768]]}}, "values": {"volume_Å3_per_atom": 34.25, "density_g_per_cm3": 4.77, "formation_energy_eV_per_atom": 0.014, "band_gap_eV": 0.0, "magnetic_order": "none"}, "notes_on_the_results": {"notes": ["Relaxed SbAs: space group R3m, 2 atoms in the primitive cell, 34.25 Å³ per atom, 4.77 g/cm³", "Neighbours: Sb has 3 As at 2.72 Å [SbAs₃ trigonal pyramid]. As has 3 Sb at 2.72 Å. The shortest Sb–Sb distance is 3.97 Å.", "The strongest bonds, judged by their lengths, form layers, and the shortest contact between those is Sb–As at 4.23 Å.", "DFT ends in this structure from a learned potential's guess, which lay near the starting structure.", "Formation energy: 0.014 eV per atom, from rhombohedral Sb (space group R-3m) and grey As (space group R-3m).", "Magnetism: no moments survive from a start with parallel spins.", "Band gap (LAK): none, or under 0.05 eV, as the valence and conduction bands touch or nearly do. The density of states at the Fermi level, averaged over about 0.1 eV, is 0.03 per eV per atom."]}, "run_times": {"this_calculation": ["The learned potential PET-MAD, first guess at the structure, which DFT may not use (2 atoms): 29 s on 4 vCPUs (AMD EPYC).", "VASP, LAK single point (2 atoms, 108 k-points, spin-polarised, light settings): 28 s on 4 vCPUs (AMD EPYC).", "The learned potential PET-OMat, finite-difference Hessian to precondition DFT's relaxation, 4 runs (2 atoms): 7 to 9 s each on 4 vCPUs (Intel Xeon), summing to 30 s.", "VASP, LAK relaxation, 4 runs (2 atoms): from 85 s (196 k-points, 3 steps) to 4.6 min (6×6×6 k-mesh, 8 steps) on 4 vCPUs (AMD EPYC), summing to 10 min.", "VASP, LAK single point with band energies (2 atoms, 320 k-points, bands at 874 k-points): 8.1 min on 4 vCPUs (AMD EPYC).", "Together these used 80 vCPU-minutes."]}}